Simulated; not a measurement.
{"material": "amorphous Al₀.₈Ga₀.₂O₁.₅ on monolayer MoSe₂", "family": "amorphous insulators on monolayer channels", "design": {"channel": "MoSe2", "host": "Al", "guest": "Ga", "share": 0.2, "nitrogen": 0}, "what": "one periodic stack of amorphous Al₀.₈Ga₀.₂O₁.₅ and monolayer MoSe₂, with two interfaces", "formula": "Al48Ga12Mo12H8O94Se24", "method": "A stack is periodic, with one perfect trigonal prismatic sheet of 12 formula units between the two faces of a film of the insulator. The film was melted and quenched alone by the learned potential PET-MAD, with every mass set to 25 u, and four hydrogens on each face, which extra anions balance (two H₂O in an oxide). Restraints kept it within 21 Å, the anions apart, and each hydrogen on an anion near its face. That potential, with D3's dispersion, laid the sheet on the film and set the stack's height. Then r²SCAN+rVV10 relaxed its atoms for up to about eight steps at Γ, and r²SCAN at one other k-point lined up the sheet and the film's middle by the potentials at their atoms. The insulator's edges are medians over 6 cells of the glass alone, which PET-MAD quenched and r²SCAN relaxed. They are from PBE0 with 1/ε∞ of exact exchange, in one snapshot of PET-MAD's zero-point and 300 K vibrations. The sheet is cut from the 2H crystal, as r²SCAN+rVV10 relaxes that. Its edges are the free sheet's in HSE06, each moved as spin–orbit coupling moves r²SCAN's. The code is our DFT code, but for the crystal, the spin–orbit shifts and the glass's ε∞, which are VASP's.", "check_against_measurements": {"summary": "This method failed its check, against 20 barriers for holes by photoemission on MoS₂ and WS₂ of one or more layers. A change of insulator was 1.31 eV off (root mean square), where 0.5 was allowed and predicting no change gives 1.28. The values were 1.0 eV off, and the worst, one each of TiO₂ and ZnO, 2.5 eV. Three changes of channel on silica were 0.95 eV off, against 0.57. Six conduction edges by internal photoemission were from 0.4 eV too low to 1.4 eV too high. These figures are from before hydrogen was tethered to the anions in the melt. The channel's gap, which the barrier for electrons subtracts, is unchecked, as are the density, the permittivity and the bonds.", "properties": {}}, "caveats": ["The barriers rest on the dipoles of the film's faces, which the potential and the assumed amount of hydrogen set, and the standard errors leave that out. The potential feels no long-range field, and nothing keeps a film unpolarised. So a stack's barriers are for the film's middle, between faces whose own can differ by 2 eV. An insulator that is grown on a sheet may meet it quite differently, and its screening of the sheet's gap isn't included.", "A stack has a gap if r²SCAN gives it over 0.3 eV at its one k-point. The others are averaged in, and the mean is unsound if they are the majority.", "By our own rule, a cell is partly crystallised if its cations' strongest Bragg peak is over half a perfect crystal's. Glassy ones have 0.15 to 0.4 of it, and some lie between.", "The hybrid's gaps of these glasses can miss those of real films by about 2 eV either way. Silica's is 9.9 eV against a measured 8.9 (Afanas'ev and Stesmans, 2000).", "The quick quench leaves defects in some films, such as molecules of water, or silicon with under four anions."], "this_stack": {"electron_barrier_ev": 1.777, "hole_barrier_ev": 3.023, "r2scan_gap_at_one_k_point_ev": 1.997}, "mean_of_all_stacks": {"electron_barrier_ev": 1.09, "hole_barrier_ev": 3.712, "percent_with_a_gap": 100.0}, "partly_crystallised": false, "strongest_bragg_peak_of_the_cations": 0.258, "closest_pair_across_without_hydrogen": {"atoms": "Se–O", "angstrom": 2.95}, "hydrogens_on_no_anion": 0, "oxygens_with_two_or_more_hydrogens": 0, "quench_ps": 14.1, "structure_from_learned_potential": {"lattice_angstrom": [[11.46, 0.0, 0.0], [-5.73, 9.924, 0.0], [0.0, 0.0, 25.691]], "sites_fractional": [["Mo", 0.1421, 0.6516, 0.0622], ["Se", 0.8085, 0.3182, 0.9983], ["Se", 0.8078, 0.318, 0.1274], ["Mo", 0.3083, 0.9855, 0.0629], ["Se", 0.9745, 0.6516, 0.9983], ["Se", 0.9759, 0.6519, 0.1267], ["Mo", 0.1412, 0.1504, 0.0643], ["Se", 0.8094, 0.8195, 0.9979], ["Se", 0.8076, 0.8176, 0.1269], ["Mo", 0.3075, 0.4853, 0.0625], ["Se", 0.9752, 0.1504, 0.9992], ["Se", 0.9743, 0.1513, 0.1275], ["Mo", 0.4758, 0.8192, 0.0617], ["Se", 0.1407, 0.4841, 0.9976], ["Se", 0.1415, 0.4848, 0.1262], ["Mo", 0.4751, 0.3183, 0.0638], ["Se", 0.142, 0.9861, 0.9986], ["Se", 0.1416, 0.9837, 0.1279], ["Mo", 0.6422, 0.6518, 0.0619], ["Se", 0.3063, 0.3173, 0.001], ["Se", 0.3088, 0.3203, 0.1283], ["Mo", 0.8078, 0.9846, 0.0631], ["Se", 0.4748, 0.6514, 0.9971], ["Se", 0.4747, 0.6517, 0.1249], ["Mo", 0.6419, 0.1516, 0.0628], ["Se", 0.3082, 0.8193, 0.9977], ["Se", 0.3096, 0.818, 0.1265], ["Mo", 0.808, 0.4844, 0.0629], ["Se", 0.4747, 0.1524, 0.9987], ["Se", 0.4751, 0.1513, 0.1277], ["Mo", 0.9755, 0.8192, 0.0628], ["Se", 0.6409, 0.4836, 0.9984], ["Se", 0.6421, 0.4864, 0.1273], ["Mo", 0.9743, 0.3177, 0.0627], ["Se", 0.6433, 0.9864, 0.9979], ["Se", 0.6405, 0.9842, 0.127], ["O", 0.4073, 0.8711, 0.3114], ["O", 0.5294, 0.6937, 0.7484], ["Al", 0.5971, 0.4463, 0.4016], ["O", 0.7822, 0.632, 0.5089], ["Al", 0.7031, 0.833, 0.2776], ["Al", 0.2828, 0.9273, 0.2877], ["O", 0.5317, 0.8014, 0.3941], ["Al", 0.8768, 0.986, 0.4268], ["O", 0.1051, 0.6517, 0.8011], ["O", 0.7347, 0.8498, 0.548], ["Ga", 0.5665, 0.9548, 0.3508], ["O", 0.1716, 0.9899, 0.2621], ["Al", 0.8537, 0.7048, 0.4504], ["Ga", 0.0829, 0.6849, 0.6833], ["O", 0.044, 0.0256, 0.4441], ["Al", 0.8189, 0.2605, 0.6064], ["O", 0.0083, 0.4966, 0.2387], ["Al", 0.2603, 0.6636, 0.8019], ["O", 0.9186, 0.737, 0.2461], ["Ga", 0.1709, 0.9484, 0.7695], ["O", 0.7816, 0.8084, 0.4264], ["Al", 0.66, 0.3193, 0.5568], ["O", 0.5956, 0.9298, 0.5923], ["O", 0.5807, 0.1133, 0.3756], ["Al", 0.2123, 0.4075, 0.4663], ["O", 0.7776, 0.5821, 0.4003], ["Al", 0.4199, 0.7421, 0.4531], ["O", 0.5103, 0.0111, 0.6845], ["O", 0.5279, 0.5474, 0.4086], ["Al", 0.5235, 0.0213, 0.6153], ["Al", 0.9841, 0.3401, 0.6844], ["O", 0.6424, 0.2311, 0.75], ["O", 0.0346, 0.7849, 0.4402], ["O", 0.0029, 0.4952, 0.7096], ["Al", 0.3781, 0.5375, 0.5992], ["O", 0.1761, 0.752, 0.2557], ["Ga", 0.9232, 0.5999, 0.5707], ["O", 0.2282, 0.7982, 0.5197], ["Al", 0.4283, 0.3755, 0.8312], ["Al", 0.7304, 0.8548, 0.7275], ["O", 0.8173, 0.4221, 0.5929], ["O", 0.5202, 0.2948, 0.8132], ["Al", 0.9028, 0.0846, 0.2997], ["O", 0.6986, 0.9897, 0.7465], ["O", 0.584, 0.4611, 0.7236], ["Ga", 0.9646, 0.9683, 0.819], ["O", 0.3635, 0.316, 0.2736], ["O", 0.244, 0.534, 0.7526], ["Al", 0.1527, 0.3677, 0.7738], ["Al", 0.9976, 0.8996, 0.2712], ["O", 0.1285, 0.1531, 0.6438], ["O", 0.6328, 0.1887, 0.601], ["Ga", 0.1081, 0.9307, 0.39], ["O", 0.5227, 0.3373, 0.5477], ["O", 0.4036, 0.1075, 0.2934], ["O", 0.3639, 0.9463, 0.5882], ["O", 0.054, 0.2608, 0.7223], ["O", 0.2558, 0.3237, 0.8099], ["O", 0.3583, 0.6781, 0.5797], ["O", 0.5397, 0.5422, 0.8322], ["O", 0.1845, 0.8642, 0.7091], ["Al", 0.6249, 0.2097, 0.4462], ["Al", 0.092, 0.4602, 0.3723], ["Ga", 0.201, 0.6021, 0.2594], ["Al", 0.8605, 0.7815, 0.6617], ["O", 0.7048, 0.972, 0.3092], ["O", 0.9252, 0.7019, 0.7022], ["O", 0.2098, 0.5933, 0.3324], ["O", 0.8684, 0.0551, 0.8317], ["O", 0.8737, 0.9435, 0.2591], ["O", 0.2907, 0.7404, 0.6681], ["Al", 0.2592, 0.1531, 0.2944], ["Al", 0.1718, 0.2206, 0.8679], ["O", 0.809, 0.2211, 0.676], ["O", 0.2921, 0.7755, 0.4301], ["O", 0.311, 0.5579, 0.2288], ["O", 0.6176, 0.3698, 0.3457], ["Al", 0.5637, 0.2074, 0.3202], ["O", 0.1582, 0.3602, 0.3975], ["O", 0.345, 0.2904, 0.8906], ["O", 0.8147, 0.0545, 0.4724], ["O", 0.9829, 0.5735, 0.5068], ["O", 0.3552, 0.6416, 0.8474], ["Al", 0.5508, 0.5822, 0.7034], ["O", 0.2605, 0.3901, 0.5741], ["Al", 0.3647, 0.6628, 0.7111], ["O", 0.0275, 0.3473, 0.4853], ["Al", 0.702, 0.0037, 0.8185], ["O", 0.4058, 0.5594, 0.6681], ["O", 0.6919, 0.7163, 0.3261], ["O", 0.5308, 0.3031, 0.4427], ["O", 0.3591, 0.0205, 0.7729], ["Al", 0.9941, 0.6422, 0.2567], ["Al", 0.4173, 0.2714, 0.4955], ["O", 0.5386, 0.8406, 0.4999], ["Al", 0.3537, 0.8998, 0.7176], ["O", 0.9201, 0.0872, 0.3705], ["Ga", 0.8803, 0.7011, 0.7729], ["O", 0.8947, 0.1916, 0.2468], ["O", 0.0578, 0.2753, 0.8837], ["Al", 0.6232, 0.7115, 0.39], ["Al", 0.1232, 0.6955, 0.4655], ["Al", 0.6498, 0.3894, 0.7634], ["O", 0.7961, 0.8047, 0.7811], ["O", 0.286, 0.0887, 0.5071], ["O", 0.7465, 0.3064, 0.5014], ["O", 0.5836, 0.7423, 0.2313], ["O", 0.0898, 0.1662, 0.2966], ["Al", 0.1536, 0.1207, 0.4949], ["O", 0.8909, 0.943, 0.6879], ["Al", 0.1183, 0.2552, 0.5982], ["O", 0.8508, 0.7074, 0.6009], ["O", 0.322, 0.5754, 0.4696], ["Al", 0.6709, 0.115, 0.7147], ["O", 0.607, 0.8378, 0.8478], ["O", 0.5091, 0.0722, 0.4871], ["Al", 0.26, 0.7595, 0.5898], ["O", 0.8208, 0.5115, 0.7838], ["O", 0.2191, 0.1149, 0.3664], ["Al", 0.507, 0.6698, 0.8203], ["O", 0.0089, 0.325, 0.6176], ["O", 0.6907, 0.7254, 0.6776], ["O", 0.1005, 0.0515, 0.8669], ["O", 0.7925, 0.3349, 0.414], ["Ga", 0.2763, 0.7625, 0.3606], ["Al", 0.7012, 0.9802, 0.5302], ["O", 0.3744, 0.7908, 0.759], ["Ga", 0.1132, 0.1964, 0.3685], ["O", 0.7261, 0.2794, 0.287], ["O", 0.0835, 0.6785, 0.6107], ["Al", 0.0441, 0.0999, 0.7007], ["Al", 0.9355, 0.1877, 0.5118], ["Al", 0.9128, 0.4189, 0.468], ["Al", 0.5341, 0.7694, 0.5625], ["Al", 0.8933, 0.3367, 0.2676], ["O", 0.9, 0.5699, 0.3158], ["O", 0.8147, 0.1445, 0.5595], ["O", 0.1992, 0.8669, 0.3497], ["O", 0.5472, 0.6204, 0.5748], ["Ga", 0.8048, 0.4027, 0.3494], ["O", 0.6033, 0.0744, 0.8334], ["Al", 0.5162, 0.1377, 0.8009], ["O", 0.0518, 0.5401, 0.4217], ["O", 0.023, 0.8324, 0.8096], ["O", 0.2735, 0.2909, 0.476], ["O", 0.0964, 0.0571, 0.7584], ["O", 0.9664, 0.8615, 0.3408], ["Ga", 0.8337, 0.6803, 0.3362], ["Al", 0.9752, 0.5034, 0.779], ["O", 0.9565, 0.3634, 0.3314], ["Al", 0.3534, 0.9777, 0.5189], ["Al", 0.7224, 0.695, 0.5568], ["O", 0.01, 0.3769, 0.8045], ["O", 0.0543, 0.1506, 0.539], ["H", 0.3252, 0.3717, 0.2652], ["H", 0.5917, 0.6685, 0.2175], ["H", 0.9422, 0.1872, 0.2163], ["H", 0.4047, 0.6284, 0.2348], ["H", 0.9717, 0.1913, 0.8779], ["H", 0.0124, 0.3474, 0.8415], ["H", 0.5372, 0.8394, 0.8687], ["H", 0.375, 0.2478, 0.9152]]}, "structure_after_r2scan": {"lattice_angstrom": [[11.46, 0.0, 0.0], [-5.73, 9.924, 0.0], [0.0, 0.0, 25.691]], "sites_fractional": [["Mo", 0.086, 0.5835, 0.0618], ["Se", 0.7533, 0.2506, 0.9964], ["Se", 0.7528, 0.2506, 0.1262], ["Mo", 0.2519, 0.9166, 0.0617], ["Se", 0.9197, 0.5836, 0.9968], ["Se", 0.9188, 0.5843, 0.126], ["Mo", 0.0836, 0.0811, 0.0625], ["Se", 0.7538, 0.7515, 0.9958], ["Se", 0.7522, 0.7493, 0.1251], ["Mo", 0.2519, 0.417, 0.0611], ["Se", 0.9191, 0.0833, 0.9967], ["Se", 0.9174, 0.0829, 0.1261], ["Mo", 0.4199, 0.7503, 0.0604], ["Se", 0.0857, 0.4184, 0.9967], ["Se", 0.0868, 0.4166, 0.1262], ["Mo", 0.4184, 0.2496, 0.0618], ["Se", 0.0859, 0.9171, 0.9967], ["Se", 0.0849, 0.9152, 0.1268], ["Mo", 0.5866, 0.5831, 0.0598], ["Se", 0.247, 0.2462, 0.9988], ["Se", 0.2517, 0.2503, 0.1267], ["Mo", 0.7517, 0.9169, 0.0611], ["Se", 0.4186, 0.5826, 0.9953], ["Se", 0.4214, 0.5834, 0.1241], ["Mo", 0.586, 0.0839, 0.0611], ["Se", 0.2517, 0.7502, 0.9966], ["Se", 0.2546, 0.7503, 0.1259], ["Mo", 0.7524, 0.4165, 0.0614], ["Se", 0.418, 0.0829, 0.9968], ["Se", 0.4193, 0.0836, 0.1263], ["Mo", 0.9196, 0.7507, 0.0611], ["Se", 0.5857, 0.4147, 0.9964], ["Se", 0.5856, 0.4176, 0.1258], ["Mo", 0.9197, 0.2509, 0.0612], ["Se", 0.5862, 0.9177, 0.996], ["Se", 0.5851, 0.9169, 0.1257], ["O", 0.4157, 0.8861, 0.3117], ["O", 0.5465, 0.7102, 0.7481], ["Al", 0.6055, 0.4618, 0.4012], ["O", 0.7876, 0.6452, 0.5066], ["Al", 0.7061, 0.8451, 0.2762], ["Al", 0.2906, 0.941, 0.2877], ["O", 0.5407, 0.8165, 0.3942], ["Al", 0.8857, 0.001, 0.4267], ["O", 0.1224, 0.6665, 0.8016], ["O", 0.7463, 0.8646, 0.548], ["Ga", 0.5747, 0.9697, 0.3511], ["O", 0.1786, 0.0026, 0.2619], ["Al", 0.8619, 0.7196, 0.449], ["Ga", 0.1013, 0.7007, 0.6844], ["O", 0.0529, 0.0408, 0.4445], ["Al", 0.8325, 0.2752, 0.6074], ["O", 0.0153, 0.5097, 0.2391], ["Al", 0.2774, 0.6778, 0.803], ["O", 0.9231, 0.7481, 0.2492], ["Ga", 0.1893, 0.9652, 0.7706], ["O", 0.7901, 0.8239, 0.4256], ["Al", 0.6729, 0.3347, 0.558], ["O", 0.6073, 0.9445, 0.5923], ["O", 0.5898, 0.1286, 0.3759], ["Al", 0.224, 0.4227, 0.4654], ["O", 0.7854, 0.5984, 0.3988], ["Al", 0.4296, 0.7577, 0.4533], ["O", 0.526, 0.0253, 0.6854], ["O", 0.5356, 0.5623, 0.4081], ["Al", 0.5366, 0.0363, 0.6161], ["Al", 0.9994, 0.3545, 0.6852], ["O", 0.6585, 0.2472, 0.7501], ["O", 0.0432, 0.799, 0.4403], ["O", 0.0193, 0.5099, 0.7105], ["Al", 0.3925, 0.5524, 0.5996], ["O", 0.183, 0.7649, 0.2565], ["Ga", 0.9395, 0.6138, 0.5726], ["O", 0.2401, 0.8136, 0.5203], ["Al", 0.4473, 0.3947, 0.8314], ["Al", 0.7475, 0.8693, 0.7276], ["O", 0.8307, 0.4367, 0.5944], ["O", 0.5372, 0.3115, 0.8135], ["Al", 0.9076, 0.0953, 0.2995], ["O", 0.7162, 0.0046, 0.7467], ["O", 0.6008, 0.4761, 0.7228], ["Ga", 0.9864, 0.9869, 0.8202], ["O", 0.3704, 0.3319, 0.2772], ["O", 0.2609, 0.5481, 0.7534], ["Al", 0.1691, 0.3818, 0.7748], ["Al", 0.0046, 0.9147, 0.2714], ["O", 0.1437, 0.1686, 0.6441], ["O", 0.6465, 0.2037, 0.6019], ["Ga", 0.1163, 0.9448, 0.3898], ["O", 0.5344, 0.3509, 0.5489], ["O", 0.411, 0.1214, 0.2933], ["O", 0.3765, 0.9614, 0.5891], ["O", 0.0691, 0.2751, 0.7233], ["O", 0.273, 0.3387, 0.8107], ["O", 0.3717, 0.6925, 0.58], ["O", 0.5611, 0.5606, 0.83], ["O", 0.2014, 0.8797, 0.7103], ["Al", 0.6359, 0.2263, 0.447], ["Al", 0.1, 0.4742, 0.3725], ["Ga", 0.2069, 0.6141, 0.2595], ["Al", 0.8767, 0.7959, 0.6614], ["O", 0.7119, 0.9854, 0.309], ["O", 0.9425, 0.7175, 0.7022], ["O", 0.2164, 0.6073, 0.3327], ["O", 0.8872, 0.0694, 0.832], ["O", 0.8779, 0.9545, 0.2583], ["O", 0.3061, 0.7552, 0.6691], ["Al", 0.2666, 0.1662, 0.2942], ["Al", 0.1937, 0.2405, 0.8707], ["O", 0.8244, 0.2354, 0.6768], ["O", 0.3012, 0.7905, 0.4302], ["O", 0.3111, 0.5617, 0.2297], ["O", 0.6258, 0.3831, 0.3462], ["Al", 0.5715, 0.2216, 0.3201], ["O", 0.1676, 0.3744, 0.3972], ["O", 0.3681, 0.3239, 0.8927], ["O", 0.8259, 0.0702, 0.473], ["O", 0.9944, 0.5888, 0.5078], ["O", 0.3747, 0.6569, 0.8476], ["Al", 0.5667, 0.5972, 0.7033], ["O", 0.275, 0.4045, 0.575], ["Al", 0.3807, 0.678, 0.7117], ["O", 0.0395, 0.3624, 0.4855], ["Al", 0.7211, 0.0194, 0.8189], ["O", 0.4212, 0.5749, 0.6684], ["O", 0.6991, 0.7312, 0.3251], ["O", 0.5424, 0.3203, 0.4435], ["O", 0.377, 0.0353, 0.774], ["Al", 0.0015, 0.6546, 0.2579], ["Al", 0.4291, 0.2874, 0.4965], ["O", 0.5494, 0.8557, 0.5], ["Al", 0.3701, 0.9146, 0.7188], ["O", 0.9279, 0.1016, 0.3704], ["Ga", 0.8973, 0.7176, 0.7731], ["O", 0.9015, 0.204, 0.247], ["O", 0.0766, 0.2907, 0.8869], ["Al", 0.6318, 0.7263, 0.3893], ["Al", 0.1332, 0.7114, 0.466], ["Al", 0.6662, 0.4056, 0.7633], ["O", 0.8125, 0.8191, 0.7809], ["O", 0.2972, 0.1045, 0.508], ["O", 0.7587, 0.3218, 0.5024], ["O", 0.5808, 0.7571, 0.231], ["O", 0.0948, 0.1752, 0.2958], ["Al", 0.1649, 0.1359, 0.4948], ["O", 0.9079, 0.9575, 0.6879], ["Al", 0.1323, 0.2701, 0.5987], ["O", 0.8662, 0.7225, 0.5998], ["O", 0.3315, 0.5908, 0.4694], ["Al", 0.6863, 0.1294, 0.7157], ["O", 0.6256, 0.8539, 0.848], ["O", 0.52, 0.0889, 0.4878], ["Al", 0.2744, 0.7746, 0.5901], ["O", 0.8374, 0.5279, 0.7842], ["O", 0.2261, 0.1287, 0.366], ["Al", 0.5265, 0.6873, 0.8198], ["O", 0.0238, 0.3405, 0.6184], ["O", 0.7074, 0.74, 0.6775], ["O", 0.1257, 0.0715, 0.8672], ["O", 0.8025, 0.3505, 0.4148], ["Ga", 0.2844, 0.7766, 0.3606], ["Al", 0.7134, 0.9958, 0.5306], ["O", 0.3897, 0.8047, 0.7599], ["Ga", 0.1207, 0.2107, 0.3673], ["O", 0.7344, 0.2935, 0.2872], ["O", 0.0994, 0.6937, 0.6118], ["Al", 0.0602, 0.1146, 0.7011], ["Al", 0.9476, 0.2032, 0.5123], ["Al", 0.9237, 0.4343, 0.4686], ["Al", 0.5476, 0.784, 0.5623], ["Al", 0.9014, 0.3496, 0.2679], ["O", 0.9098, 0.5829, 0.3169], ["O", 0.8281, 0.1591, 0.5605], ["O", 0.2085, 0.8821, 0.35], ["O", 0.5607, 0.6351, 0.5746], ["Ga", 0.8126, 0.4158, 0.3498], ["O", 0.6243, 0.0926, 0.8328], ["Al", 0.5339, 0.1547, 0.8017], ["O", 0.061, 0.5547, 0.4223], ["O", 0.04, 0.8488, 0.8103], ["O", 0.2851, 0.3063, 0.4762], ["O", 0.1141, 0.0728, 0.7585], ["O", 0.9743, 0.8759, 0.3409], ["Ga", 0.8412, 0.6945, 0.3335], ["Al", 0.9912, 0.519, 0.7797], ["O", 0.9653, 0.3752, 0.3316], ["Al", 0.3648, 0.9934, 0.5198], ["Al", 0.7357, 0.7099, 0.556], ["O", 0.0262, 0.392, 0.8054], ["O", 0.0665, 0.166, 0.5395], ["H", 0.3347, 0.3883, 0.2665], ["H", 0.6012, 0.7039, 0.2077], ["H", 0.9404, 0.1917, 0.2156], ["H", 0.406, 0.6325, 0.2332], ["H", 0.9909, 0.2063, 0.8826], ["H", 0.0246, 0.3628, 0.8422], ["H", 0.5576, 0.8544, 0.8704], ["H", 0.4054, 0.2997, 0.9216]]}, "definitions": "The barrier for holes is the channel's valence edge less the insulator's, and that for electrons is the insulator's conduction edge less the channel's. By our own rule, the glass's valence edge passes over one filled level for every 20 anions, which in oxides usually puts it 0.2 to 0.7 eV under the highest, and with nitrogen can put it further. Its conduction edge passes over up to as many empty levels that are spread over fewer than ten atoms.", "run_times": ["r²SCAN and HSE06 on the channel in our DFT code, 2 runs (3 to 12 atoms): 10 to 58 s each on 16 vCPUs (AMD EPYC).", "melt, quench and vibrations of the glass with PET-MAD, 6 runs (125 atoms): 2,874 to 4,564 s each on 4 vCPUs (AMD EPYC).", "r²SCAN relaxation of the glass in our DFT code, 6 runs (125 atoms): 117 to 201 s each on 16 vCPUs (AMD EPYC).", "levels of the glass in our DFT code, once with HSE06 and twice with dielectric-dependent PBE0, 6 runs (125 atoms): 174 to 413 s each on 16 vCPUs (AMD EPYC, Intel Xeon).", "melt and quench of the film with PET-MAD, 16 runs (162 atoms): 1,390 to 3,641 s each on 4 vCPUs (AMD EPYC, Intel Xeon).", "relaxation of the sheet on the film with PET-MAD and D3, 16 runs (198 atoms): 428 to 922 s each on 4 vCPUs (AMD EPYC, Intel Xeon).", "r²SCAN+rVV10 relaxation of the stack in our DFT code, 16 runs (198 atoms): 62 to 133 s each on 16 vCPUs (AMD EPYC)."]}